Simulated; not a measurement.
{"formula": "FeCoIr2Be2Si2", "space_group": "P-4m2", "property": "electric field gradients and quadrupole couplings", "method": {"name": "r²SCAN", "program": "dft", "known_error": "These runs use's own PAW data, which differ from the ground state's."}, "notes": ["The gradients are for atoms at rest. Vzz is the tensor's principal value of largest size. A coupling is the size of eQVzz/h, for the isotope's tabulated quadrupole moment Q (Stone, IAEA, INDC(NDS)-0833, 2021). A site's number counts its element's sites in the structure's order.", "Spin–orbit coupling is left out, which can move the gradients at and beside Ir. In our tests it moved some heavy elements' by next to nothing, and Bi's in Bi₂Se₃ by over half.", "The remaining notes are on the crystal's structure and ground state.", "r²SCAN puts the magnetic metals Cr, Fe and Co too low in energy beside many of their compounds, so one that has been made can seem unstable, most of all where that element is among its competing phases."], "caution": "Some of these results are doubtful; see the notes after them.", "structure": {"cell": {"a": 3.925, "c": 5.558}, "sites": [["Fe", "1a", 0, 0, 0], ["Co", "1c", 0.5, 0.5, 0.5], ["Ir", "1b", 0.5, 0.5, 0], ["Ir", "1d", 0, 0, 0.5], ["Be", "2g", 0, 0.5, 0.2441], ["Si", "2g", 0, 0.5, 0.7554]], "relaxed_in": "r²SCAN", "starting_structure": "a calculated one from the Open Quantum Materials Database"}, "values": {"sites": {"Fe": {"Vzz_1e21_V_per_m2": -0.07, "asymmetry": 0.0}, "Co": {"Vzz_1e21_V_per_m2": 0.53, "asymmetry": 0.0, "isotope": "59Co", "quadrupole_coupling_size_MHz": 5.34, "highest_NQR_line_MHz": 1.14}, "Ir1": {"Vzz_1e21_V_per_m2": 11.8, "asymmetry": 0.0, "Vzz_axis": "along c", "isotope": "191Ir", "quadrupole_coupling_size_MHz": 233, "highest_NQR_line_MHz": 116}, "Ir2": {"Vzz_1e21_V_per_m2": -10.5, "asymmetry": 0.0, "Vzz_axis": "along c", "isotope": "191Ir", "quadrupole_coupling_size_MHz": 208, "highest_NQR_line_MHz": 104}, "Be": {"Vzz_1e21_V_per_m2": -0.04}, "Si": {"Vzz_1e21_V_per_m2": -0.34, "asymmetry": 0.7}}}, "ground_state": {"method": "r²SCAN", "program": "dft", "energy_above_hull_meV_per_atom": 9, "magnetic_order": "none"}, "notes_on_the_results": {"notes": ["By Löwdin's projections in the DFT code, Ir1's d orbitals hold 8.09 electrons, and dxy + dx²−y² − (dxz + dyz)/2 − dz² is −0.02, with z along the axis of Vzz; Ir2's d orbitals hold 8.08 electrons, and dxy + dx²−y² − (dxz + dyz)/2 − dz² is +0.02, with z along the axis of Vzz. These counts move charge from anions to cations, so they compare only between sites with like neighbours, and to about 0.03 electron. A positive imbalance makes Vzz more positive, but uneven p orbitals, which aren't counted, often outweigh it.", "The gradient at Ir1 and Ir2 is less sure than the known error says.", "At Fe, Co, Be and Si, a coarser mesh of k-points may change the gradient by up to a quarter, or by 0.04 × 10²¹ V/m² where it is small.", "At Be the asymmetry comes out as 0.75, and 9Be's coupling and highest NQR line as 0.046 and 0.025 MHz. Only Vzz is given as a value, and it shows only that the gradient is near zero, since in a metal so small a one may be mostly the k-mesh's noise."]}, "run_times": {"this_property": ["r²SCAN single point with electric field gradients (8 atoms, 4,500 k-points): 74 s on 4 vCPUs (Intel Xeon).", "r²SCAN single point with electric field gradients on a coarser k-mesh as a check (8 atoms, 2,048 k-points): 74 s on 4 vCPUs (Intel Xeon).", "r²SCAN single point (8 atoms, 972 k-points): 14 s on 4 vCPUs (AMD EPYC).", "Together these used 11 vCPU-minutes."]}}